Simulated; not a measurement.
{"material": "monolayer BiOI on VS₂", "family": "contacts to monolayer semiconductors", "design": {"channel": "BiOI", "contact": "VS2", "face": null}, "system": "monolayer BiOI on VS₂", "channel": "BiOI", "contact": "VS₂", "contact_structure": "1T", "contact_face": "(0001)", "method": "One unstrained sheet on a slab of the contact, relaxed in r²SCAN+rVV10 by our DFT code, with 0.1 eV of Gaussian smearing, from a structure that the learned potential PET-MAD had chosen and relaxed. The Fermi level and the electrostatic potential are from r²SCAN+rVV10 single points in our DFT code. The work of separation is from r²SCAN+rVV10 single points on the whole and its two parts, in our DFT code. The free sheet's HSE06 band edges, from our DFT code, with spin–orbit shifts from HSE06 runs with and without the coupling in our DFT code, are placed by the electrostatic potential at the sheet's innermost atoms. The values are the cells' weighted mean. The contact's top face has distorted and its underside hasn't, so the change in the vacuum level is counted from that top face, with the sheet removed and the contact's atoms left in place. That face's work function is from a single point on each bare slab, in r²SCAN+rVV10 in our DFT code, and wasn't checked against experiment. The check against measurements used spin–orbit shifts from r²SCAN+rVV10 in VASP, and wasn't repeated with the shifts that are used here.", "check_against_measurements": {"summary": "Against published spectra of 18 monolayers on clean conductors (such as those of Bruix et al.), hole barriers were 0.20 eV off (root mean square, and 0.64 at worst), and the change from one channel to another 0.13 eV off, while three monolayer transistors' electron barriers (Xing et al. and Liu et al.) were 0.16 to 0.63 eV under the calculated ones. The change from one contact to another is much less sure: in those spectra it was 0.23 eV off, no better than predicting no change (0.20), and in devices, mostly of thicker flakes that were calculated as one sheet, it was 0.34 eV off against 0.42, a gain that rests on one laboratory's series, with only 5 of 14 large calculated changes measured at half their size or more. One more measured contact gave no result, as its relaxation didn't settle. A later comparison, with one spectrum each of MoSSe, WSSe, PtTe₂, phosphorene, arsenene and PbI₂ (such as that of Sakano et al.), was worse: their hole barriers were 0.38 eV off (0.73 for phosphorene), and a change of channel 0.41 eV, against 0.73 for predicting none. Beyond those, only the dichalcogenides of Mo and W, PtSe₂, InSe and GaSe were compared. The other properties, the metallic compounds and most of the other contacts weren't.", "properties": {"electron barrier": {"bar": "missed, with an error of 0.23 eV in a change of contact in spectra, against 0.20 for predicting no change, though it met the bar in devices and, over all the spectra, for a change of channel", "least_change_taken_as_resolved": "0.45 eV"}, "hole barrier": {"bar": "missed, with an error of 0.23 eV in a change of contact in spectra, against 0.20 for predicting no change, though it met the bar in devices and, over all the spectra, for a change of channel", "least_change_taken_as_resolved": "0.45 eV"}}, "failed": {"a barrier's change between two contacts, against spectra": "an error in a change of 0.23 eV, against a bar of 0.40 and 0.20 for predicting no change, though it beat that against devices"}}, "limits": "This is an ideal, clean and static contact to an undoped sheet, unlike a metal that is evaporated straight onto one. The free sheet's edges are moved rigidly, which leaves out the contact's screening of the gap and the mixing of their states. Barriers read from transistors can be far lower. Only pure Fe, Co and Ni have spin, and no charge density wave is looked for, though a contact's free top layer can relax into one. The sheet can shift one thin slab's work function by up to about 0.3 eV.", "definitions": "The electron barrier is the sheet's conduction edge less the Fermi level, and the hole barrier the Fermi level less its valence edge. The spacing is between the two facing planes of atoms. The work of separation parts the two without letting either relax.", "free_sheet": {"structure": "matlockite type", "lattice_A": [3.984, 3.984], "ionisation_energy_eV": 6.767, "electron_affinity_eV": 4.824}, "values": {"electron_barrier_eV": 0.7, "hole_barrier_eV": 1.243, "work_function_of_slab_underside_eV": 5.674, "work_function_of_bare_top_face_eV": 5.744, "vacuum_level_change_on_adding_sheet_eV": -0.19, "rigid_work_of_separation_J_per_m2": 0.264, "spacing_between_outer_planes_A": 3.378}, "cells": [{"contact_thickness": "2 layers", "contact_strains": [0.0219, -0.0167], "area_A2": 79.38, "weight": 1, "values": {"electron_barrier_eV": 0.7, "hole_barrier_eV": 1.243, "work_function_of_slab_underside_eV": 5.674, "work_function_of_bare_top_face_eV": 5.744, "vacuum_level_change_on_adding_sheet_eV": -0.19, "rigid_work_of_separation_J_per_m2": 0.264, "spacing_between_outer_planes_A": 3.378}, "largest_force_eV_per_A": 0.035, "structure_from_learned_potential": {"cell_A": [[3.984, 3.984, 0.0], [-11.953, 7.969, 0.0], [0.0, 0.0, 32.525]], "symbols": ["Bi", "I", "Bi", "O", "O", "I", "Bi", "I", "Bi", "O", "O", "I", "Bi", "I", "Bi", "O", "O", "I", "Bi", "I", "Bi", "O", "O", "I", "Bi", "I", "Bi", "O", "O", "I", "S", "S", "S", "S", "S", "S", "S", "S", "S", "V", "V", "V", "V", "V", "V", "V", "V", "V", "S", "S", "S", "S", "S", "S", "S", "S", "S", "S", "S", "S", "S", "S", "S", "S", "S", "S", "V", "V", "V", "V", "V", "V", "V", "V", "V", "S", "S", "S", "S", "S", "S", "S", "S", "S"], "positions_A": [[-10.216, 8.32, 23.652], [-8.23, 10.307, 25.521], [-8.232, 10.31, 21.207], [-10.217, 10.31, 22.429], [-8.227, 8.318, 22.426], [-10.219, 8.321, 19.335], [-6.234, 4.334, 23.655], [-4.247, 6.324, 25.524], [-4.249, 6.323, 21.21], [-6.234, 6.325, 22.429], [-4.243, 4.334, 22.432], [-6.22, 4.34, 19.341], [-6.232, 8.321, 23.653], [-4.248, 10.309, 25.521], [-4.246, 10.308, 21.207], [-6.234, 10.309, 22.427], [-4.243, 8.32, 22.428], [-6.23, 8.319, 19.332], [-2.249, 0.349, 23.656], [-0.261, 2.339, 25.524], [-0.265, 2.338, 21.21], [-2.249, 2.34, 22.432], [-0.259, 0.35, 22.428], [-2.241, 0.364, 19.34], [-2.247, 4.338, 23.657], [-0.263, 6.324, 25.525], [-0.26, 6.325, 21.212], [-2.249, 6.325, 22.433], [-0.258, 4.334, 22.432], [-2.254, 4.331, 19.343], [0.932, 3.154, 15.926], [0.045, 0.061, 15.926], [-1.271, 5.38, 15.923], [-2.162, 2.275, 15.925], [-3.499, 7.583, 15.929], [-4.375, 4.489, 15.927], [-5.703, 9.807, 15.925], [-6.592, 6.695, 15.928], [-8.798, 8.919, 15.924], [-0.844, 3.593, 14.473], [2.251, 4.476, 14.476], [-3.057, 5.807, 14.475], [-3.938, 2.711, 14.472], [-5.276, 8.02, 14.48], [-6.159, 4.916, 14.48], [-7.482, 10.238, 14.472], [-8.366, 7.137, 14.474], [1.37, 1.375, 14.478], [-0.412, 1.81, 13.029], [2.686, 2.696, 13.029], [-2.624, 4.027, 13.026], [0.474, 4.91, 13.027], [-4.841, 6.238, 13.032], [-1.742, 7.125, 13.029], [-7.051, 8.452, 13.028], [-3.954, 9.336, 13.031], [-10.15, 7.568, 13.027], [0.885, 3.099, 9.9], [0.0, 0.0, 9.9], [-1.328, 5.313, 9.9], [-2.214, 2.214, 9.9], [-3.542, 7.526, 9.9], [-4.427, 4.427, 9.9], [-5.755, 9.74, 9.9], [-6.641, 6.641, 9.9], [-8.854, 8.854, 9.9], [-0.885, 3.542, 8.452], [2.214, 4.427, 8.452], [-3.099, 5.755, 8.452], [-3.984, 2.656, 8.452], [-5.313, 7.969, 8.452], [-6.198, 4.87, 8.452], [-7.526, 10.182, 8.452], [-8.412, 7.084, 8.452], [1.328, 1.328, 8.452], [-0.443, 1.771, 7.0], [2.656, 2.656, 7.0], [-2.656, 3.984, 7.0], [0.443, 4.87, 7.0], [-4.87, 6.198, 7.0], [-1.771, 7.084, 7.0], [-7.084, 8.412, 7.0], [-3.984, 9.297, 7.0], [-10.182, 7.526, 7.0]]}, "structure_after_dft": {"cell_A": [[3.984, 3.984, 0.0], [-11.953, 7.969, 0.0], [0.0, 0.0, 32.525]], "symbols": ["Bi", "I", "Bi", "O", "O", "I", "Bi", "I", "Bi", "O", "O", "I", "Bi", "I", "Bi", "O", "O", "I", "Bi", "I", "Bi", "O", "O", "I", "Bi", "I", "Bi", "O", "O", "I", "S", "S", "S", "S", "S", "S", "S", "S", "S", "V", "V", "V", "V", "V", "V", "V", "V", "V", "S", "S", "S", "S", "S", "S", "S", "S", "S", "S", "S", "S", "S", "S", "S", "S", "S", "S", "V", "V", "V", "V", "V", "V", "V", "V", "V", "S", "S", "S", "S", "S", "S", "S", "S", "S"], "positions_A": [[-10.224, 8.314, 23.563], [-8.233, 10.306, 25.416], [-8.231, 10.307, 21.121], [-10.224, 10.305, 22.342], [-8.233, 8.311, 22.342], [-10.23, 8.307, 19.269], [-6.242, 4.328, 23.562], [-4.248, 6.322, 25.415], [-4.249, 6.319, 21.12], [-6.24, 6.321, 22.342], [-4.247, 4.328, 22.341], [-6.232, 4.336, 19.281], [-6.24, 8.314, 23.563], [-4.248, 10.305, 25.416], [-4.247, 10.307, 21.121], [-6.243, 10.306, 22.341], [-4.249, 8.314, 22.342], [-6.246, 8.31, 19.27], [-2.258, 0.343, 23.562], [-0.264, 2.337, 25.415], [-0.266, 2.336, 21.12], [-2.257, 2.338, 22.341], [-0.263, 0.345, 22.342], [-2.248, 0.354, 19.282], [-2.254, 4.331, 23.563], [-0.264, 6.321, 25.416], [-0.261, 6.324, 21.12], [-2.257, 6.32, 22.342], [-0.265, 4.328, 22.342], [-2.269, 4.316, 19.26], [0.892, 3.086, 15.929], [-0.003, 0.034, 15.896], [-1.219, 5.419, 15.905], [-2.131, 2.259, 15.856], [-3.557, 7.535, 15.928], [-4.38, 4.517, 15.856], [-5.636, 9.821, 15.891], [-6.612, 6.637, 15.899], [-8.775, 8.977, 15.892], [-0.831, 3.684, 14.454], [2.127, 4.216, 14.398], [-2.93, 5.815, 14.458], [-3.748, 2.907, 14.488], [-5.314, 7.774, 14.401], [-6.417, 4.794, 14.398], [-7.216, 10.302, 14.491], [-8.3, 7.394, 14.492], [1.141, 1.333, 14.402], [-0.476, 1.778, 12.989], [2.676, 2.636, 13.017], [-2.574, 4.072, 12.95], [0.474, 4.93, 13.01], [-4.864, 6.166, 12.991], [-1.709, 7.119, 13.007], [-7.018, 8.504, 12.981], [-4.008, 9.315, 13.014], [-10.091, 7.595, 12.978], [0.885, 3.099, 10.026], [0.0, 0.0, 10.026], [-1.328, 5.313, 10.026], [-2.214, 2.214, 10.026], [-3.542, 7.526, 10.026], [-4.427, 4.427, 10.026], [-5.755, 9.74, 10.026], [-6.641, 6.641, 10.026], [-8.854, 8.854, 10.026], [-0.885, 3.542, 8.586], [2.214, 4.427, 8.586], [-3.099, 5.755, 8.586], [-3.984, 2.656, 8.586], [-5.313, 7.969, 8.586], [-6.198, 4.87, 8.586], [-7.526, 10.182, 8.586], [-8.412, 7.084, 8.586], [1.328, 1.328, 8.586], [-0.443, 1.771, 7.133], [2.656, 2.656, 7.133], [-2.656, 3.984, 7.133], [0.443, 4.87, 7.133], [-4.87, 6.198, 7.133], [-1.771, 7.084, 7.133], [-7.084, 8.412, 7.133], [-3.984, 9.297, 7.133], [-10.182, 7.526, 7.133]]}}], "notes_on_the_results": {"notes": ["the contact's top layer has distorted, by up to 0.29 Å, as in a charge density wave that fits this cell or by the sheet's pull, while the slab's bottom was held flat, so the barriers include any change that this makes in the contact"]}, "run_times": ["starting structure from the learned potential PET-MAD (84 atoms): 48 s on 16 vCPUs (Intel Xeon).", "r²SCAN+rVV10 relaxation in our DFT code (84 atoms): 1,891 s on 16 vCPUs (AMD EPYC).", "r²SCAN+rVV10 single point in our DFT code (84 atoms): 198 s on 60 vCPUs (Intel Xeon).", "r²SCAN+rVV10 single points on the whole and its two parts in our DFT code (84 atoms): 253 s on 16 vCPUs (AMD EPYC).", "single point in r²SCAN+rVV10, in our DFT code (54 atoms): 78 s on 16 vCPUs (Intel Xeon).", "HSE06 run on the free sheet of BiOI for its spin–orbit shifts, without the coupling, started from r²SCAN, in our DFT code (6 atoms): 30 s on 16 vCPUs (Intel Xeon).", "HSE06 run on the free sheet of BiOI for its spin–orbit shifts, with the coupling, started from r²SCAN, in our DFT code (6 atoms): 369 s on 16 vCPUs (Intel Xeon)."]}